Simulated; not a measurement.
{"formula": "Gd2Sn2O7", "space_group": "Fd-3m", "property": "refractive index and optical absorption", "method": {"name": "r²SCAN by independent particles, moved to HSE06's gap, without excitons, local fields, phonons or spin–orbit coupling", "program": "dft", "known_error": "We have no test on magnets, and in our tests on 54 other crystals with direct gaps over 1.2 eV, it missed the refractive index measured below the gap by 3% on average."}, "notes": ["In a magnet one shift for all transitions is crude, and those within an ion's own shell, which colour many such crystals, are missing. r²SCAN misplaces the f levels of Gd, so the transitions from or to them are unreliable.", "The remaining notes are on the crystal's structure and ground state.", "The gap in r²SCAN is typically 20 to 30% too narrow, by our tests.", "r²SCAN can choose the wrong magnetic order, or give one to a crystal that really has none."], "caution": "Some of these results are doubtful; see the notes after them.", "structure": {"origin_choice": 2, "cell": {"a": 10.478}, "sites": [["Gd", "16c", 0, 0, 0], ["Sn", "16d", 0.5, 0.5, 0.5], ["O", "8a", 0.125, 0.125, 0.125], ["O", "48f", 0.4144, 0.125, 0.125]], "relaxed_in": "r²SCAN", "starting_structure": "a calculated one from the Materials Project"}, "values": {"refractive_index_at_long_wavelengths": 1.98, "electronic_permittivity": 3.92, "refractive_index_at_589_nm": 2.01, "abbe_number": 40, "onset_of_direct_absorption_at_1_per_μm_eV": 5.06, "onset_above_band_gap_eV": 0.53, "onset_of_direct_absorption_at_10_per_μm_eV": 5.6, "direct_absorption_at_589_nm_per_μm": 0, "efficiency_of_an_ideal_solar_cell_0.5_μm_thick_by_direct_absorption_percent": 0.0}, "ground_state": {"method": "r²SCAN", "program": "dft", "energy_above_hull_meV_per_atom": 0, "magnetic_order": "antiferromagnetic"}, "notes_on_the_results": {"notes": ["Every transition is moved up by 0.92 eV, which makes the least direct gap 4.53 eV, as in HSE06. That is also its band gap.", "The transition across r²SCAN's least direct gap, at Γ, is forbidden or nearly so: its Kane energy 2|p|²/m is under 0.01 eV. The first transition at that point whose mean Kane energy is 1 eV or more lies 0.51 eV higher.", "Direct absorption that is under 1 per μm, but can still matter in a thick piece, begins at the least direct gap of 4.53 eV.", "The polarisations' onsets lie close together: their spread, from where one reaches 1 per μm to where all do, is 0.02 eV.", "Up to 12 eV, the mean ε₂, smoothed, has peaks of 5.7 at 8.3 eV and 4.4 at 11.3 eV.", "The order of its spins splits polarisations that the given structure makes alike, so the spread of the onsets is unsure, and the birefringence may owe something to that order.", "The onsets share the error of HSE06's gap. In our tests on crystals other than halides to which it gave 4 to 6 eV, HSE06 missed 14 measured band gaps by 0.4 eV on average, nearly always too narrow, and 28 edges of absorption by as much, either way."]}, "run_times": {"this_property": ["HSE06 single point with band energies (22 atoms, 16 k-points, bands at 1 k-point, spin-polarised): 98 s on 16 vCPUs (AMD EPYC).", "r²SCAN single point with independent-particle optics, 2 runs (22 atoms, 5×5×5 k-mesh, spin-polarised): 41 s (1 k-point for the optics, 86 empty bands) and 11 min (112 empty bands) on 16 vCPUs (AMD EPYC).", "Together these used 3.5 vCPU-hours."]}}